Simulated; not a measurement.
{"formula": "NbTeS4", "space_group": "P-1", "property": "one free layer's structure and bands, and the energy to peel it off the crystal", "method": {"name": "r²SCAN+rVV10, with HSE06 for the gap that is marked so", "program": "dft", "known_error": "In our tests its exfoliation energies lay within the wide scatter of measurements for three crystals and 35% under the one measurement for a fourth, the gaps of 11 monolayers were on average a fifth narrower than tunnelling spectra give on a substrate (which itself narrows them), and the ionisation energies of three dichalcogenides were within 0.15 eV of the usual values on a substrate, so that with the narrow gaps their affinities came out 0.4 to 0.6 eV too large, while wide-gap BN's ionisation energy was 1.5 eV too small. Those tests were all without HSE06."}, "notes": ["Here k is in the reciprocal vectors of the layer's cell.", "The layer's other figures leave out spin–orbit coupling.", "The shortest contact between the crystal's layers is S–S.", "The layer was relaxed with about 14 Å of vacuum between its images, keeping its symmetry, and wasn't tested for distortions or unstable vibrations. Its cell is converged to about 0.3% by its stress, with any steps made between relaxations in fixed cells.", "The space group and the ground state are the bulk crystal's, as are the sizes of the errors in the later notes, though their warnings about the method hold for the layer too."], "caution": "Some of these results are doubtful; see the notes after them.", "structure": {"free_layer": {"layer_group_in_its_standard_setting": "p-1", "cell": {"a": 6.291, "b": 8.399, "gamma": 102.51}, "columns": ["element", "x", "y", "height_Å"], "atoms": [["Nb", 0.7236, 0.5003, -0.001], ["Nb", 0.2764, 0.4997, 0.001], ["Te", 0.3794, 0.0966, -0.743], ["Te", 0.6206, 0.9034, 0.743], ["S", 0.005, 0.5139, -1.894], ["S", 0.4626, 0.3744, -1.868], ["S", 0.5634, 0.7202, -1.173], ["S", 0.9407, 0.2964, -0.926], ["S", 0.0593, 0.7036, 0.926], ["S", 0.4366, 0.2798, 1.173], ["S", 0.5374, 0.6256, 1.868], ["S", 0.995, 0.4861, 1.894]], "relaxed_in": "r²SCAN+rVV10"}, "bulk_crystal": {"cell": {"a": 6.283, "b": 6.405, "c": 8.461, "alpha": 103.22, "beta": 116.81, "gamma": 95.66}, "sites": [["Nb", "2i", 0.2224, 0.4994, 0.5], ["Te", "2i", 0.305, 0.8203, 0.956], ["S", "2i", 0.1452, 0.4172, 0.7544], ["S", "2i", 0.1206, 0.8481, 0.6401], ["S", "2i", 0.3284, 0.4001, 0.2348], ["S", "2i", 0.4524, 0.7266, 0.3848]], "relaxed_in": "r²SCAN+rVV10", "starting_structure": "a calculated one from the Alexandria database"}}, "values": {"exfoliation_energy_meV_per_Å2": 19.8, "exfoliation_energy_meV_per_atom": 86, "layer_band_gap_eV": 0.57, "layer_gap_is_direct": null, "layer_least_direct_gap_eV": 0.63, "layer_least_direct_gap_at": "k = (0.5, −0.5)", "layer_band_gap_hse06_eV": 1.13, "layer_band_gap_with_spin_orbit_eV": 0.58, "layer_ionisation_energy_eV": 5.29, "layer_electron_affinity_eV": 4.71, "layer_magnetic_order": "none", "layer_thickness_between_outermost_nuclei_Å": 3.79, "layer_strain_when_freed_percent": {"least": -0.6, "greatest": 0.1}, "layer_spacing_in_the_crystal_Å": 5.55, "shortest_contact_between_layers_Å": 3.34}, "ground_state": {"method": "r²SCAN+rVV10", "program": "dft", "energy_above_hull_meV_per_atom": 80, "magnetic_order": "none"}, "notes_on_the_results": {"notes": ["The layer's gap comes out indirect, with its valence top at k = (0.5, −0.5) and its conduction bottom at k = (0, 0.5), but by under 0.1 eV, too little for the method to settle.", "In HSE06, by the DFT code, at the same positions and without spin–orbit coupling, the layer's gap is 1.13 eV, direct or nearly so. The crystal's gap in HSE06 is 1.04 eV.", "In the DFT code's r²SCAN+rVV10, the layer's gap is 0.58 eV with spin–orbit coupling and 0.57 eV without.", "The remaining notes are on the crystal's structure and ground state.", "The crystal's relaxation moved far from the starting structure.", "In r²SCAN+rVV10, a gap as narrow as this crystal's is often half the real one, or less."]}, "run_times": {"this_property": ["r²SCAN+rVV10 single point, 9 runs (12 atoms): from 6 s (20 k-points, cell with vacuum) to 12 s (140 k-points) on 16 vCPUs (AMD EPYC), summing to 75 s.", "r²SCAN+rVV10 single point (12 atoms, 16 k-points, cell with vacuum): 16 s on 4 vCPUs (AMD EPYC).", "r²SCAN+rVV10 relaxation in a fixed cell, 5 runs (12 atoms, 20 k-points, cell with vacuum): from 10 s (8 steps) to 13 s (6 steps) on 16 vCPUs (AMD EPYC), summing to 58 s.", "r²SCAN+rVV10 single point with band energies, 4 runs (12 atoms, 20 k-points, cell with vacuum): from 15 s to 19 s (both of those: bands at 102 k-points) on 16 vCPUs (AMD EPYC), summing to 68 s.", "HSE06 single point with band energies, 2 runs (12 atoms): 20 s (6 k-points, bands at 5 k-points, cell with vacuum) and 24 s (75 k-points, bands at 6 k-points) on 32 vCPUs (AMD EPYC).", "r²SCAN+rVV10+SOC single point with band energies (12 atoms, 16 k-points, bands at 12 k-points, cell with vacuum): 27 s on 16 vCPUs (AMD EPYC).", "Together these used 85 vCPU-minutes."]}}